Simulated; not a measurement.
{"formula": "LuRhIn", "space_group": "Pnma", "property": "relaxed structure and formation energy", "method": {"name": "r²SCAN", "program": "dft", "known_error": "On alloys and other crystals with few anions or none in our tests, it missed measured formation enthalpies by 0.05 eV per atom and volumes by 1.5% on average. Its competing phases and elements may have used any of our builds. Put on one zero, their energies agreed within 0.13 meV per atom in nine of ten, but about one magnetic run in fifty ended in another state."}, "notes": ["The hull is built from a list of measured and predicted phases of these elements, in the same method. Most of those were relaxed by a learned potential and then loosely by DFT, which in a few left the potential's cell as it was.", "In our tests the cohesive energies of 22 transition metals missed by 0.4 eV per atom on average, and a compound carries its elements' errors in proportion.", "The states at the Fermi level are averaged over about 0.1 eV.", "The formation energy is relative to hcp Lu (ferromagnetic in r²SCAN, unlike the real metal; the moments lower that metal by about 25 meV per Lu atom), fcc Rh and tetragonal In."], "structure": {"cell": {"a": 6.869, "b": 4.21, "c": 8.409}, "sites": [["Lu", "4c", 0.0372, 0.25, 0.1748], ["Rh", "4c", 0.2438, 0.25, 0.87], ["In", "4c", 0.1428, 0.25, 0.5599]], "relaxed_in": "r²SCAN", "before_relaxation": {"source": "a measured one from the Crystallography Open Database", "space_group": "Pnma", "cell": {"a": 6.903, "b": 4.131, "c": 8.482}, "sites": [["Lu", "4c", 0.0384, 0.25, 0.1751], ["Rh", "4c", 0.2459, 0.25, 0.8654], ["In", "4c", 0.1422, 0.25, 0.559]]}}, "values": {"formation_energy_eV_per_atom": -0.815, "energy_above_hull_meV_per_atom": 7, "cohesive_energy_eV_per_atom": 4.87, "band_gap_eV": 0.0, "states_at_fermi_level_per_eV_per_atom": 0.44, "unenhanced_sommerfeld_coefficient_mJ_per_K2_per_mol_of_atoms": 1.03, "density_g_per_cm3": 10.73, "volume_Å3_per_atom": 20.26, "magnetic_order": "none", "dimensions_of_bonding": 3, "is_polar": false, "nearest_neighbours_Å": {"Rh–In": 2.7, "Lu–Rh": 2.88}, "neighbours": {"Lu": "5 Rh (2 at 2.88, 1 at 2.93 and 2 at 3.06 Å) and 6 In at 3.19 to 3.35 Å", "Rh": "4 In (1 at 2.70, 2 at 2.75 and 1 at 2.80 Å) and 5 Lu (2 at 2.88, 1 at 2.93 and 2 at 3.06 Å)", "In": "4 Rh (1 at 2.70, 2 at 2.75 and 1 at 2.80 Å), 2 In at 3.05 Å and 6 Lu at 3.19 to 3.35 Å [distorted cuboctahedron]"}, "shortest_distances_of_other_pairs_Å": {"Lu–Lu": 3.65, "Rh–Rh": 3.98}, "lowest_mixture_of_other_formulas": [{"formula": "Lu3Rh2In4", "space_group": "P-6", "share_of_atoms": 0.6, "formation_energy_eV_per_atom": -0.749, "structure_is_from": "our own calculations"}, {"formula": "LuRh2In", "space_group": "P4/mmm", "share_of_atoms": 0.267, "formation_energy_eV_per_atom": -0.887, "structure_is_from": "Alexandria"}, {"formula": "LuRh", "space_group": "Pm-3m", "share_of_atoms": 0.133, "formation_energy_eV_per_atom": -1.018, "structure_is_from": "the Materials Project"}], "energy_above_that_mixture_meV_per_atom": 7}, "measured": ["Measured at an unlisted temperature: a = 6.903 Å, b = 4.131 Å and c = 8.482 Å (Lukachuk et al., Intermetallics 11, 581, 2003; COD 1534746). The relaxed volume is 0.5% larger. In the measured cell, the relaxed fractional coordinates put every atom within 0.05 Å of its measured place.", "Measured: volume 20.16 Å³/atom (diffraction)."], "notes_on_the_results": {"notes": ["DFT reaches this structure both by itself and after a learned potential has taken the relaxation's first steps. No distortion of lower symmetry was looked for, except any that an order of spins or orbitals brings, so the crystal may be unstable against one.", "Another structure of this formula, one built by analogy with a form of TmRhIn, in space group P-62m, lies 9 meV per atom above the crystal.", "No lower state came from starting with parallel or opposed spins."]}, "run_times": {"relaxation_and_ground_state": ["r²SCAN single point, 10 runs (12 atoms): from 18 s (144 k-points, light settings) to 44 s (144 k-points, spin-polarised, light settings) on 4 vCPUs (AMD EPYC), summing to 5.0 min.", "r²SCAN single point, 3 runs (spin-polarised, light settings): from 13 s (12 atoms, 144 k-points) to 26 s (24 atoms, 96 k-points) on 16 vCPUs (AMD EPYC), summing to 59 s.", "r²SCAN relaxation, 3 runs (12 atoms): from 10 s (168 k-points, 2 steps) to 28 s (360 k-points, 6 steps) on 16 vCPUs (AMD EPYC), summing to 60 s.", "r²SCAN relaxation (12 atoms, 60 k-points, 3 steps): 17 s on 4 vCPUs (AMD EPYC).", "r²SCAN single point with band energies (12 atoms, 200 k-points, bands at 181 k-points): 18 s on 16 vCPUs (AMD EPYC).", "Together these used 58 vCPU-minutes."]}}